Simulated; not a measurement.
{"formula": "Ba(PF6)F", "space_group": "P-1", "property": "point defect", "of": {"defect": "interstitial Li"}, "method": {"name": "DD-RSH-CAM supercell at one k-point, with the atoms held where r²SCAN left them after a search in PBEsol, and corrected for its size", "program": "VASP 6.6.1, with our DFT code for the band gap and the permittivities, and pydefect 0.10.1 for the correction"}, "notes": ["Charges from +1 to −1 were calculated, in a supercell of 90 atoms whose images lie 10.7 Å apart. There, at one mean-value k-point, away from Γ, VASP relaxed seven defect structures with PBEsol, and then, with r²SCAN, the best at each charge that the defect held. A relaxation stops, often at its first step in the second functional, once it is predicted to gain under 4 meV more in the first or 8 meV in the second, and that gain is counted. One that runs out of steps may have up to 50 meV left. The size correction (after Kumagai and Oba) uses a static permittivity of 6.5 to 7.9 by axis.", "Only its likeliest places were calculated, so a lower one may have been missed. Only the nearest neighbours are listed, so longer bonds may be left out.", "In our tests on seven alkali halides, DD-RSH-CAM's gap was within 0.45 eV of the measured one in five, and 0.8 and 1.3 eV too wide in the two fluorides. So this gap may be too wide, and levels may lie nearer one edge or both than is given.", "The remaining notes are on the crystal's structure and ground state.", "The gap of a halide in r²SCAN is typically 25 to 35% too narrow, by our tests."], "caution": "Some of these results are doubtful; see the notes after them.", "values": {"host_band_gap_eV": 12.8, "stable_charges": [1], "further_charges_may_be_stable": true, "transition_levels": []}, "structure": {"cell": {"a": 4.705, "b": 7.306, "c": 7.516, "alpha": 106.23, "beta": 102.12, "gamma": 90.3}, "sites": [["Ba", "2i", 0.1691, 0.3317, 0.2772], ["P", "2i", 0.3576, 0.1907, 0.7951], ["F", "2i", 0.1096, 0.0691, 0.8459], ["F", "2i", 0.1492, 0.1808, 0.5941], ["F", "2i", 0.2149, 0.386, 0.8942], ["F", "2i", 0.2837, 0.5905, 0.5946], ["F", "2i", 0.3951, 0.6865, 0.2478], ["F", "2i", 0.4367, 0.7954, 0.9973], ["F", "2i", 0.5048, 0.0045, 0.2964]], "relaxed_in": "r²SCAN", "starting_structure": "a guess, made by putting other elements into another crystal's structure, and relaxing or resizing it with learned potentials"}, "ground_state": {"method": "r²SCAN", "program": "our DFT code", "energy_above_hull_meV_per_atom": 0, "magnetic_order": "none"}, "notes_on_the_results": {"notes": ["VASP then ran DD-RSH-CAM on three of the defect's structures and on the perfect cell, with the atoms held. Those are the states that were stable in r²SCAN or might become so, and the hybrid hasn't tested any other charge. The valence-band top is the perfect cell's highest level, moved by r²SCAN's step from its k-point to the true top, and the gap of 12.8 eV is DD-RSH-CAM's by our DFT code. DD-RSH-CAM's share of exact exchange falls from 100% at short range to 48% at long range, which is the inverse of the crystal's electronic permittivity, and is half way between at 0.3 Å.", "The study in r²SCAN has these doubts. A charge more negative than 0 would be unusual for this defect, and isn't counted. Whether a charge more negative than +1 is stable isn't known, since that turns on an energy that this method can't give. The hybrid ran only on its structures, so a level beside a charge of −1 isn't settled here either.", "As the Fermi level rises through the gap, the defect's charge seems to go from +1 to −1. (+1/−1) isn't settled, and came out 9.00 eV above the valence-band top and 3.80 eV below the conduction-band bottom. It takes more than one electron at once (negative U), and there the charge 0 lies 1.31 eV higher.", "Counting from the valence-band top, the study from r²SCAN's energies, in HSE06's gap of 8.7 eV, has (+1/−1) at 5.74 eV. That puts (+1/−1) 2.94 eV below HSE06's conduction-band bottom. Not all of that study's levels are settled.", "At a charge of +1, it has 5 F at 1.85 to 2.23 Å. At a charge of −1, it has 3 F at 1.81 to 2.03 Å, and 2 F atoms have moved 0.6 to 0.8 Å off their sites.", "At a charge of −1, DD-RSH-CAM leaves a force of 2.0 eV/Å, net of any in the perfect cell, on an atom, so that state might gain up to some tenths of an eV by relaxing.", "At a charge of −1 the defect has more electrons than its kind usually holds. The extra electrons may be trapped on the host's atoms beside it, and no run shows whether they would be lower if trapped far away."], "on_the_method": {"known_error": "This sort of defect wasn't checked systematically, but donors' levels deeper than 0.1 eV were 0.4 eV from measured ones on average, and anion vacancies' 0.2 eV."}}, "run_times": {"this_property": ["Our DFT code, r²SCAN DFPT permittivity and Born charges with their ground state (18 atoms, 45 k-points, further k-points of its own for the field's response): 12 s on 16 vCPUs (AMD EPYC).", "Our DFT code, RPA@r²SCAN dielectric matrix at one q-point with its ground state (18 atoms, 2 k-points, 1,009 empty bands, 150 eV screening cutoff): 23 s on 16 vCPUs (Intel Xeon).", "Our DFT code, DD-RSH-CAM single point (18 atoms, 24 k-points): 77 s on 16 vCPUs (Intel Xeon).", "Our DFT code, r²SCAN single point (18 atoms, 45 k-points): 16 s on 4 vCPUs (Intel Xeon).", "Our DFT code, HSE06 single point (18 atoms, 24 k-points): 69 s on 16 vCPUs (Intel Xeon).", "Our DFT code, r²SCAN single point with band energies (18 atoms, 96 k-points, bands at 4 k-points): 17 s on 16 vCPUs (Intel Xeon).", "Our DFT code, r²SCAN DFPT Γ-point phonons, permittivity and Born charges with their ground state (18 atoms, 45 k-points, further k-points of its own for the field's response): 32 s on 16 vCPUs (AMD EPYC).", "pydefect, finite-size charge corrections, 9 runs: 2 to 4 s each on 4 vCPUs, summing to 24 s.", "Its runs, timed or not, include those on the perfect crystal, and the semilocal search for the defect's structures."]}}